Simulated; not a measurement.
{"formula": "La4AsTeSe2", "space_group": "P2/m", "property": "electric field gradients and quadrupole couplings", "method": {"name": "r²SCAN+rVV10", "program": "dft", "known_error": "In our tests on 74 crystals, 83 quadrupole couplings of various elements lay typically 10% from the measured ones, and within 25% four times in five, though small ones can be far off."}, "notes": ["The gradients are for atoms at rest. Vzz is the tensor's principal value of largest size. A coupling is the size of eQVzz/h, for the isotope's tabulated quadrupole moment Q (Stone, IAEA, INDC(NDS)-0833, 2021). A site's number counts its element's sites in the structure's order.", "Spin–orbit coupling is left out, which can move the gradients at and beside Te. In our tests it moved some heavy elements' by next to nothing, and Bi's in Bi₂Se₃ by over half."], "caution": "Some of these results are doubtful; see the notes after them.", "values": {"sites": {"La1": {"Vzz_1e21_V_per_m2": -1.27, "asymmetry": 0.06, "isotope": "139La", "quadrupole_coupling_size_MHz": 6.32, "highest_NQR_line_MHz": 1.35}, "La2": {"Vzz_1e21_V_per_m2": 1.53, "asymmetry": 0.52, "isotope": "139La", "quadrupole_coupling_size_MHz": 7.62, "highest_NQR_line_MHz": 1.59}, "As": {"Vzz_1e21_V_per_m2": -0.71, "asymmetry": 0.87, "Vzz_axis": "along b", "isotope": "75As", "quadrupole_coupling_size_MHz": 5.35, "highest_NQR_line_MHz": 3.0}, "Te": {"Vzz_1e21_V_per_m2": 1.5, "asymmetry": 0.73}, "Se1": {"Vzz_1e21_V_per_m2": -0.95, "asymmetry": 0.95}, "Se2": {"Vzz_1e21_V_per_m2": -1.08, "asymmetry": 0.52}}}, "structure": {"cell": {"a": 7.554, "b": 4.372, "c": 7.663, "beta": 109.34}, "sites": [["La", "2m", 0.2615, 0, 0.77], ["La", "2n", 0.2497, 0.5, 0.235], ["As", "1a", 0, 0, 0], ["Te", "1f", 0, 0.5, 0.5], ["Se", "1e", 0.5, 0.5, 0], ["Se", "1g", 0.5, 0, 0.5]], "relaxed_in": "r²SCAN+rVV10", "starting_structure": "a calculated one from the Alexandria database"}, "ground_state": {"method": "r²SCAN+rVV10", "program": "dft", "energy_above_hull_meV_per_atom": 21, "magnetic_order": "none"}, "notes_on_the_results": {"notes": ["At As, a coarser mesh of k-points changes the gradient by 7%.", "By Löwdin's projections, As's p orbital along the axis of Vzz holds 1.31 electrons, and the two across it 1.31 each on average. These counts move charge from anions to cations, so they compare only between sites with like neighbours, and to about 0.03 electron. In our tests an imbalance of under 0.2 electron followed the gradient poorly.", "At La1, La2, Te, Se1 and Se2, a coarser mesh of k-points may change the gradient by up to a quarter, or by 0.04 × 10²¹ V/m² where it is small.", "Where the asymmetry is near 1, Vzz's sign and axis say little."]}, "run_times": {"this_property": ["r²SCAN+rVV10 single point with electric field gradients, 2 runs (8 atoms): 26 s (840 k-points) and 49 s (1,760 k-points) on 16 vCPUs (AMD EPYC).", "r²SCAN+rVV10 single point (8 atoms, 384 k-points): 17 s on 16 vCPUs (AMD EPYC).", "Together these used 25 vCPU-minutes."]}}